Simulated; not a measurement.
{"formula": "Mg3Ni4Ga", "space_group": "I4/mmm", "property": "electric field gradients and quadrupole couplings", "method": {"name": "r²SCAN", "program": "our DFT code", "known_error": "In our tests on 74 crystals, none a known magnet or with a U, 83 quadrupole couplings lay typically 10% from the measured ones, but small ones can be far off, and in four salts with nearly degenerate d orbitals Fe's Mössbauer splittings were mostly 1.6 to 3 times too large."}, "notes": ["The gradients are for atoms at rest. Vzz is the tensor's principal value of largest size. A coupling is the size of eQVzz/h, for the isotope's tabulated quadrupole moment Q (Stone, IAEA, INDC(NDS)-0833, 2021). A site's number counts its element's sites in the structure's order.", "The gradient at Ni is less sure than the known error says. In our repeats of gradients over 0.3 × 10²¹ V/m² that passed our other checks, our DFT code's and VASP's sizes differed by over a quarter at 17 of 48 sites of Ni and 12 of 44 of Ir, against 4% of all others.", "The gradients are those of the magnetic state, whose order, uneven filling of the orbitals or slight distortion can give a site a gradient or an asymmetry that the structure's symmetry forbids. Where it makes a site's atoms differ, the largest is given. An NQR line leaves out the hyperfine field of that order, which would split it."], "caution": "Some of these results are doubtful; see the notes after them.", "structure": {"cell": {"a": 4.186, "c": 12.007}, "sites": [["Mg", "2a", 0, 0, 0], ["Mg", "4e", 0, 0, 0.2515], ["Ni", "8g", 0, 0.5, 0.1174], ["Ga", "2b", 0, 0, 0.5]], "relaxed_in": "r²SCAN", "starting_structure": "a calculated one from the Alexandria database"}, "values": {"sites": {"Mg1": {"Vzz_1e21_V_per_m2": -0.36, "asymmetry": 0.0, "isotope": "25Mg", "quadrupole_coupling_size_MHz": 1.73, "highest_NQR_line_MHz": 0.518}, "Mg2": {"Vzz_1e21_V_per_m2": 0.11, "asymmetry": 0.0, "isotope": "25Mg", "quadrupole_coupling_size_MHz": 0.533, "highest_NQR_line_MHz": 0.16}, "Ni": {"Vzz_1e21_V_per_m2": 0.21, "asymmetry": 0.12, "isotope": "61Ni", "quadrupole_coupling_size_MHz": 0.836, "highest_NQR_line_MHz": 0.419}, "Ga": {"Vzz_1e21_V_per_m2": 0.68, "asymmetry": 0.0, "Vzz_axis": "along c", "isotope": "69Ga", "quadrupole_coupling_size_MHz": 2.79, "highest_NQR_line_MHz": 1.4}}}, "ground_state": {"method": "r²SCAN", "program": "our DFT code", "energy_above_hull_meV_per_atom": 80, "magnetic_order": "ferromagnetic", "kind_of_order_is_decided_in_this_method": false}, "notes_on_the_results": {"notes": ["By Löwdin's projections, Ga's p orbital along the axis of Vzz holds 1.06 electrons, and the two across it 1.06 each on average. These counts move charge from anions to cations, so they compare only between sites with like neighbours, and to about 0.03 electron. In our tests an imbalance of under 0.2 electron followed the gradient poorly.", "At Mg1, Mg2 and Ni, a coarser mesh of k-points may change the gradient by up to a quarter, or by 0.04 × 10²¹ V/m² where it is small.", "The remaining notes are on the crystal's structure and ground state.", "The magnetic order is undecided, since the lowest states are too close to rank with confidence. DFT often gives a metal weak moments that the real one lacks, so this one's may not be real."]}, "run_times": {"this_property": ["Our DFT code, r²SCAN single point with electric field gradients, 2 runs (8 atoms, spin-polarised): 26 s (1,944 k-points) and 55 s (4,000 k-points) on 16 vCPUs (AMD EPYC).", "Our DFT code, r²SCAN single point (8 atoms, 800 k-points, spin-polarised): 2.0 min on 4 vCPUs (Intel Xeon).", "Together these used 30 vCPU-minutes."]}}